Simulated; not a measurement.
{"formula": "KGeICl2", "space_group": "P2_1/m", "property": "Bader charges", "method": {"name": "r²SCAN+rVV10, with Bader's analysis of the density", "program": "our DFT code", "known_error": "In our tests on over 100 crystals, our DFT code's and VASP's mean charges of an element differed by 0.01 e in the median, and by about 0.3 e at most, in perchlorates, where our DFT code's match a calculation with all the electrons."}, "notes": ["A Bader charge is not an oxidation state: in a salt it's usually smaller, and in an alloy it also counts how the atoms share the space.", "Our own script averages the atoms' charges, and gives any maximum of the density on a bond between two like atoms of a non-metal or metalloid to those atoms.", "The values leave out spin–orbit coupling.", "The remaining notes are on the crystal's structure and ground state.", "The gap of a halide in r²SCAN+rVV10 is typically 25 to 35% too narrow, by our tests."], "structure": {"cell": {"a": 6.094, "b": 6.833, "c": 7.68, "beta": 102.69}, "sites": [["K", "2e", 0.1847, 0.25, 0.3121], ["Ge", "2e", 0.3708, 0.25, 0.8696], ["I", "2e", 0.8243, 0.25, 0.8699], ["Cl", "4f", 0.293, -0.0013, 0.6645]], "relaxed_in": "r²SCAN+rVV10", "starting_structure": "a calculated one, made by putting other elements into a structure from the Materials Project or the Crystallography Open Database and relaxing it with the learned potential PET-OMat"}, "values": {"mean_charges_e": {"K": 0.87, "Ge": 0.97, "I": -0.52, "Cl": -0.66}, "mean_basin_volumes_Å3": {"K": 21.9, "Ge": 22.1, "I": 46.9, "Cl": 32.6}}, "ground_state": {"method": "r²SCAN+rVV10", "program": "our DFT code", "energy_above_hull_meV_per_atom": 15, "magnetic_order": "none"}, "run_times": {"this_property": ["Our DFT code, r²SCAN+rVV10 single point with Bader charges (10 atoms, 120 k-points): 59 s on 4 vCPUs (Intel Xeon)."]}}